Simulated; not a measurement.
{"formula": "K2Li2P2O7", "space_group": "C2/c", "property": "spin–orbit splittings at the band edges", "method": {"name": "r²SCAN with spin–orbit coupling", "program": "dft", "known_error": "In our tests on 11 semiconductors with no atom heavier than tellurium, r²SCAN's split-off energies were typically 5% under the measured ones (in Carrier and Wei, arXiv:cond-mat/0403409), while its gaps are usually too narrow, and its spin splittings have had only one test against measurement (Sakano et al., arXiv:1205.3005)."}, "notes": ["The bands, and so the gap, were made self-consistent with spin–orbit coupling, with no atom moved.", "The crystal has an inversion, which with time reversal keeps every level twofold, so no band's spins are split.", "The remaining notes are on the crystal's structure and ground state.", "The gap in r²SCAN is typically 20 to 30% too narrow, by our tests."], "values": {"r²SCAN_gap_without_the_coupling_eV": 5.97, "r²SCAN_gap_with_the_coupling_eV": 5.97, "valence_top_at": "Γ", "conduction_bottom_at": "Γ", "valence_spin_splitting_meV": 0, "valence_spin_splitting_coefficient_α_eV_Å": 0, "conduction_spin_splitting_meV": 0, "conduction_spin_splitting_coefficient_α_eV_Å": 0}, "structure": {"cell": {"a": 9.809, "b": 5.511, "c": 13.408, "beta": 110.29}, "sites": [["K", "8f", 0.0836, 0.1538, 0.1395], ["Li", "8f", 0.2137, 0.3698, 0.5709], ["P", "8f", 0.0863, 0.3515, 0.8652], ["O", "4e", 0, 0.5216, 0.25], ["O", "8f", 0.0282, 0.3027, 0.5852], ["O", "8f", 0.1597, 0.1246, 0.8438], ["O", "8f", 0.191, 0.4469, 0.422]], "relaxed_in": "r²SCAN", "starting_structure": "a calculated one from the Open Quantum Materials Database"}, "ground_state": {"method": "r²SCAN", "program": "dft", "energy_above_hull_meV_per_atom": 0, "magnetic_order": "none"}, "notes_on_the_results": {"notes": ["Without the coupling, neither edge is a threefold level that lies clear of the other bands, so no split-off energy is given."]}, "run_times": {"this_property": ["r²SCAN+SOC single point with band energies (26 atoms, 32 k-points, with a search for the band edges over many further k-points): 23 s on 16 vCPUs (Intel Xeon)."]}}